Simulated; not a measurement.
{"material": "amorphous SiO₂/largely crystalline HfO₂ with an oxide layer of V, at 10.9×10¹⁴ cations/cm²", "family": "thinner and thicker dipole layers between amorphous silica and largely crystalline hafnia", "design": {"dopant": "V", "codopant": null, "share": 50, "cations": 12}, "added_cations_1e14_per_cm2": {"V": 10.88}, "method": "Learned potentials made this structure. NEP89 quenched the two films, and PET-MAD relaxed them, and then, with every mass set to 25 u, melted the middle of the stack at 5000 K, held it at 3200 K for 4.5 ps, cooled it to 1400 K in 9 ps and then to 100 K, and relaxed it. r²SCAN at 500 eV (PAW, Γ point, dipole correction) then relaxed it for up to 12 steps, towards 0.12 eV/Å. Atoms tagged 0 stayed where the potentials put them, and those tagged 2 moved as one body. The undoped stacks' and crystalline oxides' values were calculated beforehand in the DFT code, with the same PAW files. A threshold shift is the vacuum step of a blank, which is the same stack with a layer of HfO₂, less this stack's. Each film's order is measured by the strongest Bragg peak of its outermost 12 cations, which is 1 in a perfect crystal. With only that many atoms, even a glass has a sizeable peak by chance. They are mostly atoms that are held during the melt, so either film can be less ordered nearer the layer. A cell counts only if a chain of bonds to oxygen joins the silica to the hafnia. By our own rule, a bond is within 1.25 times the sum of two covalent radii, or 3.1 Å for Ag, Cd, Hg, Tl, Pb, Bi and Po. This test wasn't applied to the blank's cells, or to those of the check against measurements. The blank's layer has as many cations as this one. What HSE06 adds to the blank is taken from a blank with eight.", "check_against_measurements": "At this dose the method failed its check. With La, Al and Y, mean shifts from the blank were 0.37 V off, where predicting no shift gives 0.29, though the three came out in the measured order. From the stack with no layer, which wasn't the check's zero, they were 0.20 V off. The measured values were interpolated or scaled from other doses, and the other elements and quantities are unchecked at this one. No measured shift was compared for V.", "limits": "There is no silicon channel, gate metal or fixed charge, and the layer was put at the interface by hand. The potentials have no explicit long-range electrostatics. PET-MAD's energies favour large dipoles more than r²SCAN's do, so it probably exaggerates differences between layers. The slab's free faces can set its gap. The melt's height is fixed by an assumed volume for each oxide, which the added thickness mostly repeats.", "zero_of_the_shifts": "The blank only adds HfO₂ to HfO₂, which should shift nothing, yet its vacuum step lies 0.41 ± 0.05 V from that of the stack with no layer, for an unknown cause. So the zero of these shifts is unsure by about that much, and those from the blank were mostly more negative than the measured ones.", "threshold_shift_of_all_cells_V": {"mean": -0.652, "standard_error": 0.079, "cells": 111, "mean_from_the_stack_with_no_layer": -0.259}, "r2SCAN": {"vacuum_step_hafnia_less_silica_eV": -0.824, "slab_gap_eV": 1.738, "highest_filled_state_shares": {"O": 0.95, "Si": 0.0, "Hf": 0.05, "V": 0.0}, "lowest_empty_state_shares": {"O": 0.25, "Si": 0.01, "Hf": 0.01, "V": 0.73}, "threshold_shift_V": -0.187, "largest_force_left_eV_per_angstrom": 0.415, "dopants": {"V": {"effective_coordination_number": 3.73, "oxygen_bond_angstrom": 1.713, "share_of_its_oxygens_on_Si": 0.21, "share_of_its_oxygens_on_Hf": 0.38}}, "strongest_Bragg_peak_of_the_outermost": {"Hf": 1.0, "Si": 0.64}, "fewest_bonds_to_cut_to_part_the_films": 4, "Si_O_Si_bridges": 44, "oxygens_on_one_Si": 8, "O_O_bonds": 0}, "structure_from_the_learned_potentials": {"cell_angstrom": [10.5, 10.5, 32.0], "elements": "O O Si O O O O O O Si Si O Si Si Si O O O Si O O O Si O O O Si Si O O Si O O O Si O Si O O Si O O O O O Si O Si O Si Si O O Si Si Si O O O O O Si O O O O Si Si O O O O Hf O O Hf Hf O O Hf O O O Hf O O O O O O O O O Hf O O O Hf Hf O O Hf O Hf O O Hf O Hf O Hf O O O Hf O Hf Hf O O O O O Hf Hf O Hf Hf Hf Hf O O O O O O Hf O O O O Hf O O V O O O O O O V V V V O V O O O V O O V O O V V O O O O O O V O O O O O O O O V O O", "tags": "011110111000001011111011111000010110111000100010011000110110111011010101211221211111222112112222112221111222212121111222221121121111112211222222111111111111111111111111111111111111111111", "positions_angstrom": [[4.499, 5.243, 8.193], [2.038, 2.61, 9.834], [5.983, 4.472, 14.546], [8.26, 0.646, 15.054], [6.384, 7.84, 12.485], [5.368, 9.921, 8.023], [9.816, 9.124, 16.28], [9.896, 0.21, 10.188], [10.363, 5.942, 10.574], [0.792, 3.009, 8.844], [7.914, 2.068, 6.569], [8.447, 5.785, 8.703], [2.76, 0.124, 5.829], [0.438, 2.083, 6.059], [9.166, 6.76, 9.797], [2.792, 8.955, 5.416], [1.017, 4.382, 12.284], [9.948, 8.178, 9.47], [1.31, 5.649, 11.293], [7.834, 7.317, 10.563], [1.28, 9.144, 11.185], [0.823, 3.657, 5.674], [4.855, 7.463, 12.071], [6.128, 1.267, 9.946], [9.218, 8.846, 11.97], [8.324, 1.808, 11.523], [2.188, 2.082, 11.379], [3.788, 9.513, 8.216], [1.086, 4.467, 8.125], [6.609, 2.054, 5.564], [2.963, 7.455, 6.246], [4.773, 6.677, 10.629], [4.731, 3.863, 5.939], [5.787, 1.987, 12.24], [4.17, 5.352, 9.836], [4.02, 1.155, 5.41], [4.856, 3.322, 11.974], [1.784, 6.804, 12.328], [7.317, 8.448, 15.194], [8.201, 5.135, 7.246], [9.337, 1.757, 5.816], [6.716, 5.608, 6.677], [0.629, 1.798, 11.836], [8.079, 3.522, 7.273], [2.84, 0.066, 7.448], [6.01, 0.874, 8.439], [4.894, 4.039, 10.502], [5.057, 2.26, 6.097], [9.622, 5.495, 6.475], [9.806, 1.685, 10.871], [6.85, 1.122, 11.369], [3.342, 8.028, 7.723], [1.396, 0.926, 5.369], [5.08, 5.308, 6.664], [2.828, 9.618, 11.194], [6.875, 7.073, 16.017], [7.493, 1.018, 7.76], [3.269, 3.001, 12.195], [5.468, 4.392, 13.016], [1.676, 6.366, 6.263], [2.555, 5.4, 10.242], [7.62, 8.512, 11.664], [9.95, 2.864, 9.747], [4.261, 6.503, 5.866], [3.474, 9.524, 9.751], [5.897, 0.609, 19.032], [0.707, 5.04, 6.613], [10.242, 9.216, 10.712], [0.707, 1.94, 7.641], [4.255, 6.65, 13.335], [5.08, 1.998, 7.71], [7.003, 10.02, 11.515], [8.903, 4.608, 25.092], [5.12, 2.019, 22.187], [4.996, 9.872, 22.858], [3.652, 2.021, 26.198], [7.152, 2.022, 26.2], [0.056, 4.681, 21.119], [5.401, 5.97, 26.573], [1.813, 7.171, 19.437], [1.917, 10.116, 23.026], [5.899, 7.978, 19.617], [8.688, 7.297, 22.423], [9.266, 8.767, 21.183], [0.148, 8.744, 24.816], [8.904, 3.166, 26.622], [3.651, 8.744, 24.813], [8.877, 4.806, 22.955], [5.587, 7.299, 22.365], [3.656, 6.022, 24.614], [5.553, 3.092, 19.146], [3.684, 7.011, 18.394], [7.146, 8.743, 24.815], [8.896, 9.856, 25.099], [7.15, 6.024, 24.614], [8.897, 0.722, 26.572], [1.82, 2.085, 22.154], [10.474, 6.121, 22.501], [5.399, 9.86, 25.102], [7.156, 3.494, 24.806], [1.901, 3.163, 26.616], [0.243, 0.796, 22.564], [7.914, 2.222, 19.567], [3.864, 1.094, 18.701], [5.432, 4.828, 22.985], [0.152, 6.024, 24.613], [5.404, 4.61, 25.091], [5.4, 0.725, 26.579], [0.148, 7.267, 26.202], [1.845, 5.668, 22.976], [3.65, 7.268, 26.202], [4.185, 9.781, 17.505], [8.896, 8.412, 26.627], [7.114, 4.428, 21.103], [8.943, 3.504, 20.974], [4.891, 5.671, 20.302], [7.118, 5.961, 22.537], [0.15, 2.021, 26.196], [1.899, 5.968, 26.569], [3.654, 3.492, 24.804], [1.9, 0.721, 26.569], [0.148, 0.773, 24.613], [3.213, 7.644, 21.138], [5.157, 3.577, 21.114], [7.146, 7.268, 26.203], [3.75, 10.44, 20.567], [1.843, 3.637, 20.698], [1.899, 9.855, 25.097], [4.833, 8.823, 21.185], [3.762, 6.094, 22.472], [1.867, 3.147, 14.906], [4.74, 4.102, 15.497], [1.234, 8.2, 14.477], [2.127, 5.378, 19.764], [3.657, 0.773, 24.615], [1.899, 8.411, 26.625], [3.552, 0.838, 22.468], [3.407, 4.242, 21.814], [7.147, 0.774, 24.616], [0.152, 3.493, 24.802], [5.397, 8.415, 26.631], [1.903, 4.607, 25.091], [8.9, 5.97, 26.571], [5.402, 3.168, 26.617], [8.624, 2.451, 15.092], [1.837, 0.565, 18.524], [7.009, 2.736, 17.104], [9.765, 2.702, 13.816], [0.244, 2.51, 19.798], [5.567, 7.44, 16.921], [10.362, 5.113, 14.699], [7.015, 3.607, 18.433], [3.195, 3.448, 16.116], [5.321, 6.531, 18.929], [2.595, 7.036, 13.903], [9.512, 0.553, 18.288], [1.098, 9.032, 15.965], [7.852, 9.974, 20.265], [0.442, 7.57, 21.029], [7.444, 10.005, 17.411], [8.942, 6.265, 18.474], [0.071, 6.626, 18.397], [8.45, 7.216, 19.754], [7.553, 0.535, 19.014], [9.278, 9.835, 22.847], [7.239, 3.437, 14.642], [8.242, 9.704, 15.976], [0.346, 0.886, 19.22], [6.387, 5.35, 18.173], [3.314, 2.585, 19.879], [1.572, 0.013, 15.727], [9.309, 2.103, 22.199], [2.354, 5.743, 14.77], [1.949, 8.29, 17.429], [3.854, 8.275, 16.943], [0.164, 10.33, 20.64], [9.449, 2.849, 16.379], [2.91, 0.659, 11.592], [8.724, 4.549, 18.886], [8.191, 6.793, 16.951], [3.678, 2.003, 16.925], [6.593, 5.918, 14.954], [3.558, 8.27, 15.312], [0.581, 3.917, 13.965], [3.844, 8.764, 12.112], [2.639, 4.407, 17.237]]}, "structure_after_r2SCAN": {"cell_angstrom": [10.5, 10.5, 32.0], "elements": "O O Si O O O O O O Si Si O Si Si Si O O O Si O O O Si O O O Si Si O O Si O O O Si O Si O O Si O O O O O Si O Si O Si Si O O Si Si Si O O O O O Si O O O O Si Si O O O O Hf O O Hf Hf O O Hf O O O Hf O O O O O O O O O Hf O O O Hf Hf O O Hf O Hf O O Hf O Hf O Hf O O O Hf O Hf Hf O O O O O Hf Hf O Hf Hf Hf Hf O O O O O O Hf O O O O Hf O O V O O O O O O V V V V O V O O O V O O V O O V V O O O O O O V O O O O O O O O V O O", "tags": "011110111000001011111011111000010110111000100010011000110110111011010101211221211111222112112222112221111222212121111222221121121111112211222222111111111111111111111111111111111111111111", "positions_angstrom": [[4.499, 5.243, 8.193], [2.016, 2.588, 9.841], [5.753, 4.175, 14.616], [7.865, 0.373, 14.821], [6.316, 7.821, 12.486], [5.368, 9.921, 8.023], [9.279, 8.882, 16.208], [9.846, 0.214, 10.189], [10.306, 5.949, 10.582], [0.792, 3.009, 8.844], [7.914, 2.068, 6.569], [8.447, 5.785, 8.703], [2.76, 0.124, 5.829], [0.438, 2.083, 6.059], [9.121, 6.768, 9.801], [2.792, 8.955, 5.416], [0.859, 4.385, 12.329], [9.893, 8.185, 9.469], [1.23, 5.617, 11.315], [7.77, 7.317, 10.547], [1.223, 9.138, 11.176], [0.823, 3.657, 5.674], [4.77, 7.452, 12.102], [6.109, 1.277, 9.941], [9.145, 8.838, 11.958], [8.273, 1.804, 11.523], [2.126, 2.062, 11.389], [3.788, 9.513, 8.216], [1.086, 4.467, 8.125], [6.609, 2.054, 5.564], [2.963, 7.455, 6.246], [4.693, 6.653, 10.662], [4.731, 3.863, 5.939], [5.712, 1.968, 12.232], [4.113, 5.336, 9.842], [4.02, 1.155, 5.41], [4.77, 3.299, 11.981], [1.712, 6.808, 12.318], [6.731, 8.194, 15.379], [8.201, 5.135, 7.246], [9.337, 1.757, 5.816], [6.716, 5.608, 6.677], [0.568, 1.81, 11.839], [8.079, 3.522, 7.273], [2.84, 0.066, 7.448], [6.01, 0.874, 8.439], [4.826, 4.021, 10.515], [5.057, 2.26, 6.097], [9.622, 5.495, 6.475], [9.758, 1.693, 10.863], [6.798, 1.118, 11.372], [3.342, 8.028, 7.723], [1.396, 0.926, 5.369], [5.08, 5.308, 6.664], [2.775, 9.608, 11.183], [6.352, 6.832, 16.254], [7.493, 1.018, 7.76], [3.181, 2.994, 12.217], [5.359, 4.353, 13.055], [1.676, 6.366, 6.263], [2.491, 5.362, 10.27], [7.544, 8.502, 11.652], [9.934, 2.863, 9.734], [4.261, 6.503, 5.866], [3.437, 9.533, 9.745], [5.43, 0.247, 19.134], [0.707, 5.04, 6.613], [10.182, 9.218, 10.712], [0.707, 1.94, 7.641], [4.136, 6.671, 13.374], [5.08, 1.998, 7.71], [6.933, 10.013, 11.513], [8.273, 4.226, 25.326], [4.512, 1.674, 22.412], [4.37, 9.496, 23.116], [3.021, 1.639, 26.432], [6.521, 1.64, 26.434], [-0.531, 4.303, 21.352], [4.77, 5.588, 26.806], [1.257, 6.789, 19.654], [1.314, 9.744, 23.252], [5.409, 7.648, 19.97], [8.046, 6.904, 22.535], [8.713, 8.404, 21.356], [-0.483, 8.362, 25.05], [8.274, 2.783, 26.856], [3.021, 8.361, 25.047], [8.262, 4.44, 23.186], [4.956, 6.915, 22.641], [3.025, 5.64, 24.848], [5.034, 2.717, 19.338], [3.162, 6.859, 18.69], [6.516, 8.36, 25.048], [8.266, 9.474, 25.333], [6.519, 5.641, 24.848], [8.267, 0.34, 26.806], [1.23, 1.724, 22.381], [9.855, 5.744, 22.726], [4.769, 9.478, 25.336], [6.526, 3.111, 25.04], [1.27, 2.781, 26.849], [-0.35, 0.417, 22.797], [7.42, 1.877, 19.682], [3.408, 0.806, 18.916], [4.818, 4.439, 23.204], [-0.478, 5.642, 24.846], [4.774, 4.228, 25.325], [4.77, 0.343, 26.812], [-0.482, 6.885, 26.436], [1.217, 5.247, 23.198], [3.02, 6.886, 26.436], [3.633, 9.518, 17.653], [8.265, 8.029, 26.86], [6.528, 4.034, 21.306], [8.366, 3.126, 21.178], [4.331, 5.34, 20.504], [6.5, 5.576, 22.774], [-0.48, 1.638, 26.43], [1.269, 5.586, 26.802], [3.024, 3.11, 25.038], [1.27, 0.339, 26.803], [-0.483, 0.391, 24.847], [2.588, 7.257, 21.412], [4.557, 3.21, 21.311], [6.516, 6.885, 26.437], [3.241, 10.097, 20.784], [1.257, 3.279, 20.922], [1.269, 9.473, 25.331], [4.21, 8.442, 21.465], [3.145, 5.724, 22.739], [1.608, 2.974, 15.077], [4.527, 3.429, 15.326], [0.908, 7.77, 14.616], [1.534, 4.979, 19.867], [3.027, 0.391, 24.849], [1.269, 8.029, 26.859], [2.955, 0.482, 22.7], [2.815, 3.917, 21.997], [6.517, 0.391, 24.85], [-0.478, 3.111, 25.036], [4.766, 8.032, 26.865], [1.273, 4.225, 25.325], [8.27, 5.588, 26.804], [4.772, 2.785, 26.851], [8.415, 2.145, 14.971], [1.38, 0.243, 18.743], [6.519, 2.707, 17.235], [9.683, 2.606, 13.884], [-0.304, 2.127, 20.002], [5.086, 7.189, 17.223], [10.164, 4.972, 14.834], [6.479, 3.373, 18.659], [3.004, 3.178, 16.193], [4.796, 6.266, 19.193], [2.434, 6.852, 13.933], [9.087, 0.124, 18.483], [0.599, 8.68, 16.035], [7.402, 9.657, 20.353], [-0.139, 7.165, 21.235], [7.04, 10.022, 17.335], [8.423, 5.953, 18.632], [-0.444, 6.306, 18.544], [7.943, 6.939, 19.873], [7.094, 0.223, 19.105], [8.698, 9.437, 23.039], [7.092, 3.253, 14.682], [7.735, 9.529, 15.904], [-0.124, 0.501, 19.442], [5.904, 5.113, 18.454], [2.772, 2.257, 20.115], [1.149, -0.364, 15.803], [8.715, 1.725, 22.396], [2.198, 5.374, 14.468], [1.426, 7.958, 17.497], [3.334, 7.996, 17.146], [-0.341, 9.951, 20.864], [9.014, 2.309, 16.417], [2.845, 0.644, 11.601], [8.205, 4.247, 19.099], [7.701, 6.522, 17.115], [3.214, 1.792, 17.192], [6.059, 5.612, 15.268], [3.197, 7.929, 15.484], [0.48, 3.878, 14.046], [3.785, 8.762, 12.104], [2.754, 4.414, 17.142]]}, "notes_on_the_results": {"note": "This is one small cell. Its step scatters from cell to cell by 0.6 to 1.2 V, depending on the layer, so only the mean of many is a prediction. A state's shares are as the DFT code divides it among the atoms, and another division would give other shares. In 27 of the 111 cells in the mean, cutting 3 bonds or fewer would part the two films. The other 84 have a mean shift of −0.61 ± 0.08 V."}, "run_times": ["melt and quench of 2 cells with the learned potential PET-MAD, 64 runs (186 atoms): 2,496 to 8,073 s each on 4 vCPUs (AMD EPYC, Intel Xeon).", "r²SCAN relaxation, 127 runs (186 atoms): 136 to 1,476 s each on 16 vCPUs (AMD EPYC, Intel Xeon).", "HSE06 single point, 4 runs (186 atoms): 783 to 1,793 s each on 16 vCPUs (AMD EPYC, Intel Xeon)."]}